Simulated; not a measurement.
{"formula": "PaZrMoO6", "space_group": "P-31c", "property": "magnetic ground state among collinear orders", "method": {"name": "r²SCAN+U (U = 2.7 eV on Mo)", "program": "our DFT code", "known_error": "On oxides and halides with a U in our tests, it told rightly whether a magnet has a net moment or is an antiferromagnet in 158 of 184, missed measured ordered moments by 0.3 μB on average, and gave an order to 10 of 11 that really have none."}, "notes": ["The moments are spins alone, and a site's is that within a sphere whose radius is about 0.4 of its atom's shortest bond. That holds only a third to three quarters of a 4d or 5d ion's spin.", "The values with spin–orbit coupling rest on a further run, with no atom moved and the spins started along c. All the others leave it out.", "Few compounds of Pa have been made, so a missing competing phase is likelier than usual.", "In r²SCAN+U, our DFT code puts Mo₂O₃, of which our lists have no measured sample, 0.2 eV per Mo below a mixture of Mo and MoO₂, with the metal at its fitted energy. VASP, whose U acts on other orbitals, puts it 0.1 eV above. So the energy of a reaction in which trivalent Mo changes its valence is unsure by a few tenths of an eV per Mo, which can bear on the energy above the hull.", "The gap in r²SCAN+U may be too narrow, but a U on Mo or W can also open a gap in a crystal that is really a metal."], "caution": "Some of these results are doubtful; see the notes after them.", "structure": {"cell": {"a": 5.62, "c": 8.694}, "sites": [["Pa", "2c", "1/3", "2/3", 0.25], ["Zr", "2d", "2/3", "1/3", 0.25], ["Mo", "2b", 0, 0, 0], ["O", "12i", 0.0107, 0.3401, 0.629]], "relaxed_in": "r²SCAN+U (U = 2.7 eV on Mo)", "starting_structure": "a calculated one from the Alexandria database"}, "values": {"magnetic_order": "antiferromagnetic", "kind_of_order_is_decided_in_this_method": true, "net_moment_μB_per_formula_unit": 0.0, "site_moments_μB": {"Mo": [1.86, -1.86]}, "with_spin_orbit": {"sizes_of_spin_moments_μB": {"Mo": 1.86}}, "without_it_on_the_same_k_points": {"sizes_of_spin_moments_μB": {"Mo": 1.86}}, "list_of_orders": [{"order": "the ground state's order (spins opposed in all of the Mo–Mo pairs at 4.35 Å and none at 5.62 Å)", "energy_meV_per_magnetic_atom": -1.8}, {"order": "spins opposed in all of the Mo–Mo pairs at 4.35 Å and 2/3 at 5.62 Å", "energy_meV_per_magnetic_atom": -1.6}, {"order": "spins opposed in half of the Mo–Mo pairs at 4.35 Å and none at 5.62 Å", "energy_meV_per_magnetic_atom": -0.9}, {"order": "spins opposed in half of the Mo–Mo pairs at 4.35 Å and 2/3 at 5.62 Å", "energy_meV_per_magnetic_atom": -0.4}, {"order": "parallel spins", "energy_meV_per_magnetic_atom": 0}]}, "ground_state": {"method": "r²SCAN+U", "program": "our DFT code", "energy_above_hull_meV_per_atom": 173}, "notes_on_the_results": {"notes": ["By their coarse meshes of k-points, the list's energies can be several meV off.", "Spins are opposed in all of the Mo–Mo pairs at 4.35 Å and in none at 5.62 Å. The spins form alternating (001) layers, 4.3 Å apart.", "This is the lowest state found from eight collinear starts. The list's distances and energies, per Mo, are from rougher runs with fewer k-points, on the structure relaxed from parallel spins. With the full k-points, and relaxed only where that promised a gain, this state lies 1.8 meV per Mo below parallel spins. Relaxing this order promised next to no gain, so its structure is the one to which the parallel start relaxed. The list leaves out further states, from +0.9 up."]}}